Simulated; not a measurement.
{"formula": "Mg3ZnIn12", "space_group": "P4/mmm", "property": "Bader charges", "method": {"name": "r²SCAN, with Bader's analysis of the density", "program": "our DFT code", "known_error": "In our tests on over 100 crystals, our DFT code's and VASP's mean charges of an element differed by 0.01 e in the median, and by about 0.3 e at most, in perchlorates, where our DFT code's match a calculation with all the electrons."}, "notes": ["Sites are numbered by element in the order of the structure's list, and are given only where an element's atoms differ by 0.05 e or more.", "A Bader charge is not an oxidation state: in a salt it's usually smaller, and in an alloy it also counts how the atoms share the space.", "Our own script averages the atoms' charges, and gives any maximum of the density on a bond between two like atoms of a non-metal or metalloid to those atoms.", "Electrons between the atoms, as in an electride, count as an atom's unless the density has a maximum there."], "structure": {"cell": {"a": 4.596, "c": 18.226}, "sites": [["Mg", "1a", 0, 0, 0], ["Mg", "2g", 0, 0, 0.2517], ["Zn", "1b", 0, 0, 0.5], ["In", "1c", 0.5, 0.5, 0], ["In", "1d", 0.5, 0.5, 0.5], ["In", "2h", 0.5, 0.5, 0.2513], ["In", "4i", 0, 0.5, 0.1259], ["In", "4i", 0, 0.5, 0.3783]], "relaxed_in": "r²SCAN", "starting_structure": "a calculated one from the Alexandria database"}, "values": {"mean_charges_e": {"Mg": 1.44, "Zn": -0.06, "In": -0.35}, "charges_of_unlike_sites_e": {"In1": -0.47, "In2": 0.01, "In3": -0.48, "In4": -0.49, "In5": -0.22}, "mean_basin_volumes_Å3": {"Mg": 8.5, "Zn": 20.0, "In": 28.3}}, "ground_state": {"method": "r²SCAN", "program": "our DFT code", "energy_above_hull_meV_per_atom": 48, "magnetic_order": "none"}, "run_times": {"this_property": ["Our DFT code, r²SCAN single point with Bader charges (16 atoms, 600 k-points): 31 s on 16 vCPUs (Intel Xeon)."]}}